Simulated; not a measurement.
{"formula": "ScVO2Br2", "space_group": "Pmm2", "property": "relaxed structure and formation energy", "method": {"name": "r²SCAN+U+rVV10 (U = 1 eV on V)", "program": "dft", "known_error": "On oxides and halides with a U in our tests, it missed measured formation enthalpies by 0.03 eV per atom and volumes by 2% on average. Its competing phases and elements may have used any of our builds. Put on one zero, their energies agreed within 0.13 meV per atom in nine of ten, but about one magnetic run in fifty ended in another state."}, "notes": ["The hull is built from a list of measured and predicted phases of these elements, in the same method. Most of those were relaxed by a learned potential and then loosely by DFT, which in a few left the potential's cell as it was.", "The energies of the metals with a U, and of O₂, F₂ and Cl₂, each have a shift that is fitted to measured formation enthalpies.", "A label such as O1 counts that element's sites, in the structure's order.", "Our list of phases has no other structure of this formula, so none was compared.", "Its gap is called direct or indirect in the zone of the magnetic cell, which is twice as large as the crystal's primitive cell and folds its bands.", "In our tests on oxides, the gap in r²SCAN with a U missed measured ones by 0.5 eV on average, and was about as often too wide as too narrow.", "r²SCAN+U+rVV10 can choose the wrong magnetic order, or give one to a crystal that really has none."], "caution": "Some of these results are doubtful; see the notes after them.", "values": {"formation_energy_eV_per_atom": -2.468, "energy_above_hull_meV_per_atom": 16, "band_gap_eV": 1.26, "gap_is_direct": false, "least_direct_gap_eV": 1.38, "density_g_per_cm3": 4.17, "volume_Å3_per_atom": 19.09, "magnetic_order": "antiferromagnetic", "kind_of_order_is_decided_in_this_method": true, "net_moment_μB_per_formula_unit": 0.0, "dimensions_of_bonding": 2, "is_polar": true, "nearest_neighbours_Å": {"V–O": 2.01, "Sc–O": 2.03, "V–Br": 2.53, "Sc–Br": 2.65}, "neighbours": {"Sc": "4 O (2 at 2.03 and 2 at 2.14 Å) and 2 Br at 2.65 Å", "V": "4 O (2 at 2.01 and 2 at 2.11 Å) and 2 Br at 2.53 Å", "O1": "2 Sc at 2.03 Å and 2 V at 2.11 Å", "O2": "2 V at 2.01 Å and 2 Sc at 2.14 Å", "Br1": "2 V at 2.53 Å (87° apart)", "Br2": "2 Sc at 2.65 Å (83° apart)"}, "shortest_distances_of_other_pairs_Å": {"Sc–V": 3.17, "Sc–Sc": 3.49, "V–V": 3.49}, "lowest_mixture_of_other_formulas": [{"formula": "ScOBr", "space_group": "Pmmn", "share_of_atoms": 0.5, "formation_energy_eV_per_atom": -3.095, "structure_is_from": "the Materials Project"}, {"formula": "VOBr", "space_group": "Pmmn", "share_of_atoms": 0.5, "formation_energy_eV_per_atom": -1.873, "structure_is_from": "the Materials Project"}], "energy_above_that_mixture_meV_per_atom": 16}, "structure": {"cell": {"a": 3.494, "b": 3.847, "c": 8.521}, "sites": [["Sc", "1a", 0, 0, 0], ["V", "1d", 0.5, 0.5, 0.2135], ["O", "1b", 0, 0.5, 0.0749], ["O", "1c", 0.5, 0, 0.1456], ["Br", "1b", 0, 0.5, 0.4289], ["Br", "1c", 0.5, 0, 0.7668]], "relaxed_in": "r²SCAN+U+rVV10 (U = 1 eV on V)", "before_relaxation": {"source": "a calculated one from the Open Quantum Materials Database", "space_group": "Pmm2", "cell": {"a": 3.508, "b": 3.922, "c": 8.734}, "sites": [["Sc", "1a", 0, 0, 0], ["V", "1d", 0.5, 0.5, 0.2074], ["O", "1b", 0, 0.5, 0.069], ["O", "1c", 0.5, 0, 0.1416], ["Br", "1b", 0, 0.5, 0.4195], ["Br", "1c", 0.5, 0, 0.7717]]}}, "notes_on_the_results": {"notes": ["DFT reaches this structure both by itself and after a learned potential has taken the relaxation's first steps. No distortion of lower symmetry was looked for, except any that an order of spins or orbitals brings, so the crystal may be unstable against one.", "Through its 4 O and 2 Br, Sc shares edges with 2 Sc and 4 V, and corners with 2 Sc (Sc–O–Sc 143°). Through its 4 O and 2 Br, V shares edges with 4 Sc and 2 V, and corners with 2 V (V–O–V 147°).", "The strongest bonds, judged by their lengths, form layers, and the shortest contact between those is Br–Br at 3.88 Å.", "The formation energy is relative to hcp Sc (ferromagnetic in r²SCAN+rVV10, unlike the real metal; the moments lower that metal by about 40 meV per Sc atom), V's fitted energy, O₂'s fitted energy and solid Br₂.", "Occupations of the d shells' natural orbitals, out of 1 for each spin, with U = 1 eV on V: V, majority 0.99 × 2, 0.26, 0.25, 0.14 and minority 0.21, 0.20, 0.10, 0.08, 0.07.", "The electrons with a U may settle in several states, and this is the lowest that a search found in this cell."]}, "run_times": {"relaxation_and_ground_state": ["The learned potential PET-OMat, first guess at the structure, which DFT may not use (6 atoms): 7 s on 4 vCPUs (AMD EPYC).", "r²SCAN+U+rVV10 single point, 19 runs: from 4 s (6 atoms, 80 k-points, light settings) to 23 s (12 atoms, 40 k-points, spin-polarised, light settings) on 4 vCPUs, summing to 2.8 min.", "r²SCAN+U+rVV10 single point (24 atoms, 3×3×3 k-mesh, spin-polarised, light settings): 8 s on 16 vCPUs (Intel Xeon).", "r²SCAN+U+rVV10 search for the lowest filling of the orbitals, 3 runs (spin-polarised, light settings): from 17 s (12 atoms, 15 k-points) to 40 s (6 atoms, 18 k-points) on 4 vCPUs, summing to 78 s.", "r²SCAN+U+rVV10 relaxation, 3 runs (6 atoms, spin-polarised): from 11 s (60 k-points, 5 steps) to 19 s (72 k-points, 9 steps) on 4 vCPUs, summing to 45 s.", "r²SCAN+U+rVV10 relaxation, 3 runs (spin-polarised): from 16 s (6 atoms, 336 k-points, 2 steps) to 39 s (12 atoms, 192 k-points, 5 steps) on 16 vCPUs (Intel Xeon), summing to 72 s.", "r²SCAN+U+rVV10 single point with band energies, 3 runs (12 atoms, 192 k-points, spin-polarised): from 21 s (bands at 32 k-points) to 28 s (bands at 64 k-points) on 16 vCPUs (Intel Xeon), summing to 71 s.", "Together these used 60 vCPU-minutes."]}}